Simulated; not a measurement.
{"property": "core-level binding energies and their shifts (XPS)", "surface": "bare amorphous Al₂O₃", "species": "EtOH (ethanol), after a reaction on the surface. It is split into C2H5O (bonded to the surface's Al) and H (bonded to the surface's O). Within the adsorbate 1 O–H bond opened. Within the slab 1 Al–O bond opened and 1 Al–O bond formed.", "structure_from": "r²SCAN+rVV10 in our DFT code relaxed it, after a search with a learned potential. That search was for the whole adsorbate and met this product on the way, so other products may lie lower, and the barrier to it wasn't calculated. In that functional it lies at -2.26 eV from the clean slab and the free adsorbate.", "series": ["Core levels of the products of the adsorption of water and the alcohols, ROH, on bare amorphous Al₂O₃, changing the group R", "Core levels of the products of the adsorption of EtOH on bare Al₂O₃, changing its form and face", "Core levels of the products of the adsorption of EtOH on amorphous Al₂O₃, changing how the surface is ended"], "slab": "The slab was cut from a glass that the learned potential PET-MAD-S 1.6 quenched from the melt, and that r²SCAN+rVV10 relaxed to zero stress. Its lower part is held, and carries three split water molecules. That potential placed the water, and annealed the slab, and r²SCAN+rVV10 then chose among several forms. Here its cell has 36 Al, 58 O, 12 H and 2 C in all, on 1.11 nm², which makes 0.90 of the added species per nm². This is one patch of 1.1 nm² of one glass, whose sites differ from each other and from other patches'.", "definition": "A binding energy is the energy that takes one electron out of that atom's core shell, with the other electrons relaxed and the nuclei held, as in the main line of an X-ray photoelectron spectrum (XPS). It counts from the clean face's vacuum level, with the substrate's own lines held where they are on the clean face, as spectra are aligned in practice. A measured spectrum counts from the sample's Fermi level, and so lies several eV lower, so it's the distances between the lines here, the substrate's included, that compare with one. A shift is this line less the other, so that a positive one is a higher binding energy. Its initial-state part is the change in the depth of the shell's Kohn–Sham level without a hole, and its final-state part is the rest, which is negative where the hole is better screened. Satellites, multiplets and vibrations are left out.", "method": "Plane-wave PAW DFT in VASP 6.6.1, in r²SCAN, HSE06 and PBEsol, all on that one structure, with a cutoff of 450 eV, real-space projectors, Gaussian smearing of 0.05 eV, the Γ point, and the Coulomb kernel cut off across the vacuum. The PAW files are Al_GW, O, H and C. Each energy is the difference of two self-consistent total energies, with and without the hole (ΔSCF). The hole is spherical and has no spin, and the rest of the core is frozen. The runs have no spin. The electron leaves the slab. Our own classical correction turns the thin slab, with a hole in every cell, into a thick solid with one hole. It treats the hole as a charge in a layered dielectric (after Komsa and Pasquarello, Phys. Rev. Lett. 110, 095505, 2013), whose permittivity is the slab's own answer to a field in r²SCAN. With a hole the bands' fillings are held, with few or no empty bands, so VASP's warnings of too few bands and of their order are expected. The energy is minimised until a step gains under 3 meV, or for at most 16 steps (twice, if those still gain over 30), in PBEsol from the ground state's orbitals, and then in each other functional from the last one's. That aims at the state which grows out of the ground state, though where the hole pulls an empty level down, electrons can drift into it. Charges are Bader's, from critic2, and count the hole's own. They're only a rough guide to a shift, since a hole makes its atom's basin swell, and the border between two atoms of one element moves easily. So a species' gain of Bader electrons overstates what the hole draws from the slab, most of all where its atom is bonded to the surface. A bond here is a distance within about 0.4 Å of the sum of two covalent radii.", "scale": "The calculation gives only differences, so each functional is made to match one measured line of each element, which no shift depends on: O 1s at 539.9 eV in H2O gas (as given by Ozaki et al., 2016); C 1s at 290.84 eV in CH4 gas (as given by Wang and Chong, 2025); Al 2p3/2 at 72.7 eV from the Fermi level in aluminium (as given by Preobrajenski et al., 2021), with HSE06 made to match r²SCAN on AlCl3 gas instead. ", "known_errors": "Our lab check was on OH, water and small molecules on oxides, half of them on TiO₂. r²SCAN missed 14 measured shifts between two lines of one element in one sample by 0.30 eV on average, or 11% of their mean size (HSE06 by 0.31 eV and PBEsol by 0.29 eV), and by 1.1 at most, and had the right sign in 14 of the 14 of 0.2 eV or more. It missed 4 distances between lines of unlike elements by 0.34 eV on average, or 0.16% (HSE06 by 0.26 eV and PBEsol by 0.53 eV), and by 0.5 at most. That met our own marks. The scale of Al is set in a metallic crystal, and carries over to other materials less well. On such scales r²SCAN's binding energies of gases were off from measurements by -0.1 to +0.1 eV for Sn, -1.2 to -0.3 eV for Ti, -1.1 to -0.3 eV for Cr, +0.3 to +0.4 eV for Fe and +0.2 to +0.9 eV for Co (at most 0.3%), and no other element was tested. A distance between such a line and another element's has that error too, and shifts between like compounds should be surer. On the molecules by which we chose the PAW files, r²SCAN's shifts differed on average from those of all-electron PySCF, whose whole core relaxes, by 0.03 eV for O (2%; 8 molecules; 0.05 eV in the final-state part alone), 0.05 eV for C (1%; 10 molecules; 0.03 eV in the final-state part alone) and 0.15 eV for Al (6%; 6 molecules; 0.09 eV in the final-state part alone). In tests on a few insulators and semiconductors, a line moved by 0.03 eV on average and 0.16 at most with the holes twice as far apart, at the same coverage (21 holes, in PBEsol); by 0.03 eV on average and 0.10 at most with a thicker slab (9 holes, in PBEsol); by 0.01 eV on average and 0.08 at most with a finer k-mesh (15 holes, in PBEsol); by 0.03 eV on average and 0.13 at most with a cutoff of 600 eV and exact projectors (9 holes, in r²SCAN). Between our thin slabs of one compound, the distance of the substrate's own lines from each other varies by up to about 0.4 eV (0.7 in SrTiO₃). No shift of a surface species from a free molecule was checked against measurements, and such a one also has the error of the face's vacuum level. The lines are for this coverage, and include the field of the species in the other cells. In three PBEsol tests outside metals, a quarter of the coverage moved a line by 0.14 to 0.37 eV, or 14 to 27% of the species' change to the vacuum level. A line also depends on its structure: bonds 0.02 Å shorter moved one molecule's Hf 4f by 0.22 eV.", "not_calculated": "The lines of 1 further sort of atom in or beside the species.", "substrate": {"about": "Its own lines are of a hole on one atom near the clean slab's middle, which is only 4 Å under its outermost atoms, moved by their initial-state shifts to the mean of that element's atoms there.", "binding_energy_eV": {"Al 2p3/2": {"r²SCAN": 80.01, "HSE06": 79.96, "PBEsol": 79.77}, "O 1s": {"r²SCAN": 536.87, "HSE06": 536.83, "PBEsol": 536.89}}, "standard_deviation_of_those_atoms'_levels_in_r²SCAN_eV": {"Al": 0.31, "O": 0.49}, "electronic_permittivity_in_the_slab's_middle_in_r²SCAN": 2.8, "change_of_the_vacuum_level_from_the_clean_face's_in_r²SCAN_eV": -0.25}, "lines": [{"line": "O 1s", "atom": "O1", "which_is": "O in C2H5O, bonded to C, and to Al of the surface", "atoms_like_it_with_itself": 1, "bond_lengths_ang": {"C": [1.43], "surface Al": [1.73]}, "hydrogen_bonds": ["accepted from O, 1.57 Å from the H"], "height_over_the_clean_face's_outermost_heavy_atom_ang": 0.7, "binding_energy_eV": {"r²SCAN": 537.04, "HSE06": 537.01, "PBEsol": 537.18}, "shifts": [{"from": "the substrate's own line", "eV": {"r²SCAN": 0.17, "HSE06": 0.18, "PBEsol": 0.29}, "initial-state_part_in_r²SCAN_eV": -0.18, "final-state_part_in_r²SCAN_eV": 0.35}, {"from": "free EtOH's O bonded to H and C", "eV": {"r²SCAN": -1.72, "HSE06": -1.75, "PBEsol": -1.65}, "initial-state_part_in_r²SCAN_eV": 0.08, "final-state_part_in_r²SCAN_eV": -1.8}], "in_r²SCAN": {"bader_charge_without_and_with_the_hole_e": [-1.37, -0.77], "species'_gain_of_bader_electrons_with_the_hole": 0.17, "correction_for_the_hole's_images_already_included_eV": 2.96}}, {"line": "C 1s", "atom": "C2", "which_is": "C in C2H5O, bonded to 2 H, O and C", "atoms_like_it_with_itself": 1, "bond_lengths_ang": {"H": [1.09, 1.1], "O": [1.43], "C": [1.51]}, "height_over_the_clean_face's_outermost_heavy_atom_ang": 2.0, "binding_energy_eV": {"r²SCAN": 291.78, "HSE06": 291.81, "PBEsol": 291.77}, "shifts": [{"from": "free EtOH's C bonded to 2 H, O and C", "eV": {"r²SCAN": -0.56, "HSE06": -0.57, "PBEsol": -0.59}, "initial-state_part_in_r²SCAN_eV": 0.41, "final-state_part_in_r²SCAN_eV": -0.97}], "in_r²SCAN": {"bader_charge_without_and_with_the_hole_e": [0.59, -0.52], "species'_gain_of_bader_electrons_with_the_hole": 0.1, "correction_for_the_hole's_images_already_included_eV": 3.13}}, {"line": "C 1s", "atom": "C3", "which_is": "C in C2H5O, bonded to 3 H and C", "atoms_like_it_with_itself": 1, "bond_lengths_ang": {"H": [1.09, 1.09, 1.09], "C": [1.51]}, "height_over_the_clean_face's_outermost_heavy_atom_ang": 2.0, "binding_energy_eV": {"r²SCAN": 289.94, "HSE06": 289.95, "PBEsol": 289.94}, "shifts": [{"from": "free EtOH's C bonded to 3 H and C", "eV": {"r²SCAN": -0.79, "HSE06": -0.8, "PBEsol": -0.83}, "initial-state_part_in_r²SCAN_eV": 0.13, "final-state_part_in_r²SCAN_eV": -0.92}], "in_r²SCAN": {"bader_charge_without_and_with_the_hole_e": [0.02, -1.1], "species'_gain_of_bader_electrons_with_the_hole": 0.07, "correction_for_the_hole's_images_already_included_eV": 3.14}}, {"line": "Al 2p3/2", "atom": "Al4", "which_is": "surface Al bonded to 3 O, and to O of the species", "atoms_like_it_with_itself": 1, "bond_lengths_ang": {"O": [1.68, 1.8, 1.89], "species O": [1.73]}, "height_over_the_clean_face's_outermost_heavy_atom_ang": -0.6, "binding_energy_eV": {"r²SCAN": 79.97, "HSE06": 79.93, "PBEsol": 79.79}, "shifts": [{"from": "the substrate's own line", "eV": {"r²SCAN": -0.05, "HSE06": -0.03, "PBEsol": 0.02}, "initial-state_part_in_r²SCAN_eV": -0.34, "final-state_part_in_r²SCAN_eV": 0.29}], "in_r²SCAN": {"bader_charge_without_and_with_the_hole_e": [2.48, 2.95], "correction_for_the_hole's_images_already_included_eV": 2.75}}, {"line": "O 1s", "atom": "O5", "which_is": "surface O bonded to H and 2 Al", "atoms_like_it_with_itself": 1, "bond_lengths_ang": {"H": [1.01], "Al": [1.8, 1.86]}, "hydrogen_bonds": ["donated to O, 1.57 Å from the H"], "height_over_the_clean_face's_outermost_heavy_atom_ang": -0.2, "binding_energy_eV": {"r²SCAN": 537.59, "HSE06": 537.56, "PBEsol": 537.59}, "shifts": [{"from": "the substrate's own line", "eV": {"r²SCAN": 0.72, "HSE06": 0.74, "PBEsol": 0.7}, "initial-state_part_in_r²SCAN_eV": 0.2, "final-state_part_in_r²SCAN_eV": 0.52}], "in_r²SCAN": {"bader_charge_without_and_with_the_hole_e": [-1.54, -0.89], "correction_for_the_hole's_images_already_included_eV": 2.75}}, {"line": "O 1s", "atom": "O6", "which_is": "surface O bonded to 3 Al", "atoms_like_it_with_itself": 1, "bond_lengths_ang": {"Al": [1.8, 1.86, 1.96]}, "height_over_the_clean_face's_outermost_heavy_atom_ang": -3.2, "binding_energy_eV": {"r²SCAN": 537.05, "HSE06": 537.02, "PBEsol": 537.07}, "shifts": [{"from": "the substrate's own line", "eV": {"r²SCAN": 0.18, "HSE06": 0.19, "PBEsol": 0.18}, "initial-state_part_in_r²SCAN_eV": 0.43, "final-state_part_in_r²SCAN_eV": -0.25}], "in_r²SCAN": {"bader_charge_without_and_with_the_hole_e": [-1.68, -0.97], "correction_for_the_hole's_images_already_included_eV": 2.51}}, {"line": "O 1s", "atom": "O7", "which_is": "surface O bonded to 2 Al", "atoms_like_it_with_itself": 1, "bond_lengths_ang": {"Al": [1.69, 1.7]}, "height_over_the_clean_face's_outermost_heavy_atom_ang": -3.7, "binding_energy_eV": {"r²SCAN": 535.53, "HSE06": 535.47, "PBEsol": 535.6}, "shifts": [{"from": "the substrate's own line", "eV": {"r²SCAN": -1.34, "HSE06": -1.36, "PBEsol": -1.29}, "initial-state_part_in_r²SCAN_eV": -1.28, "final-state_part_in_r²SCAN_eV": -0.06}], "in_r²SCAN": {"bader_charge_without_and_with_the_hole_e": [-1.63, -0.9], "correction_for_the_hole's_images_already_included_eV": 2.49}}], "agreement_of_the_functionals": {"shifts_whose_sign_they_agree_on": 7, "shifts_whose_sign_they_disagree_on": 0, "other_shifts_within_0.1_eV_of_zero_in_one_or_more": 1, "their_mean_span": "0.06 eV, or 8% of the shifts' mean size"}, "clean_face's_top_atoms'_binding_energies_in_r²SCAN_eV": ["O bonded to 3 Al, 0.7 Å deep: 536.45", "O bonded to 3 Al, 1.3 Å deep: 537.56", "Al bonded to 4 O, 1.8 Å deep: 80.06", "O bonded to 2 Al, 1.2 Å deep: 535.84", "O bonded to 2 Al, 0.9 Å deep: 536.95", "Al bonded to 5 O, 0.9 Å deep: 79.80", "Al bonded to 5 O, 2.2 Å deep: 80.39", "Al bonded to 3 O, 0.5 Å deep: 79.98"], "structure": {"about": "In Å, with z along the outward normal. The atoms with lines are numbered, and the rest of the species and the slab's nearest atoms follow.", "cell_ang": [[10.363, 0.0, 0.0], [-0.074, 10.699, 0.0], [0.0, 0.0, 24.0]], "atoms": ["O1 0.00 0.00 0.00", "C2 0.48 0.37 1.29", "C3 1.95 0.74 1.26", "Al4 -0.28 1.03 -1.36", "O5 0.66 -2.28 -0.98", "O6 2.32 -1.60 -3.96", "O7 -1.11 1.79 -4.43", "H 2.10 1.62 0.64", "H 2.54 -0.07 0.85", "H 2.30 0.97 2.27", "H 0.32 -0.49 1.96", "H -0.12 1.20 1.68", "H 0.36 -1.45 -0.50", "O 0.17 2.64 -1.19", "Al -0.33 3.24 -4.81", "Al -2.40 0.98 -5.17", "Al 1.76 0.10 -3.87", "O -1.93 0.77 -2.05", "Al 2.08 -2.01 -2.06", "Al 3.99 -1.88 -4.73", "Al -0.56 -3.40 -1.83", "O 0.38 -0.05 -2.76", "Al -1.32 -0.57 -3.09", "O 0.37 -3.25 -3.38", "O 3.31 -1.01 -1.45", "O -1.72 -1.97 -2.13", "O 0.40 -4.88 -1.51", "Al 0.58 -3.25 -5.14", "O 1.66 0.43 -5.58", "O 4.79 -0.56 -3.93", "O -2.00 -0.75 -4.71", "O 2.80 -3.61 -2.16", "O -0.78 4.30 -3.41", "O -3.84 1.46 -4.25", "O 1.42 2.90 -4.67", "O -2.34 1.25 -6.86"]}, "run_times": ["the ground state of a slab in VASP, in PBEsol and then r²SCAN and then HSE06, with its answer to a field (108 atoms): 536 s on 16 vCPUs (Intel Xeon).", "a core hole of a slab in VASP, in PBEsol and then r²SCAN and then HSE06, 7 runs (108 atoms): 312 to 741 s each on 16 vCPUs (AMD EPYC, Intel Xeon)."]}